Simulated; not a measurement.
{"formula": "NiIrO4", "space_group": "Cmmm", "property": "surface energy and work function", "of": {"face": "(0 1 0)", "termination": "O, with NiIrO2 at 1.24 Å beneath it as cut"}, "method": {"name": "r²SCAN on a slab", "program": "dft", "known_error": "In our r²SCAN tests on four faces of Fe and Ni, work functions were 0.25 to 1.0 eV too low, and Fe's mean surface energy matched measurement; other magnets' are untested."}, "notes": ["The slab was started in the crystal's magnetic order, and no other was tried at the face.", "The surface stress is rough: in our test on one face of a metal, it went from 0.8 to 1.9 N/m with the mesh and the thickness.", "The moments are sizes, for each element's outermost atoms, however deep those lie. Each is within a sphere whose radius is about 0.4 of its atom's shortest bond, so a change in that bond at the face changes the value by that alone.", "The cut breaks 10.5 Ni–O (1.97 Å) bonds per nm², for the two new faces together.", "The slab's atoms weren't shaken in DFT, so any distortion that orders the orbitals at the face may have been missed. In our tests with a U on six faces whose ions have a choice of orbitals, shaking lowered two surface energies, by 12 and 23%.", "The slab is bare and stoichiometric. A learned potential (PET-OMat) chose its cut and starting positions, from which r²SCAN relaxed it. A reconstruction may have been missed, and no other thickness was tried.", "The values leave out spin–orbit coupling.", "The remaining notes are on the crystal's structure and ground state.", "Without a U, r²SCAN can turn an insulating oxide or halide with moments into a metal.", "r²SCAN can give a metal moments that are too large, or that the real one lacks, and can choose the wrong order."], "caution": "Some of these results are doubtful; see the notes after them.", "values": {"surface_energy_J_per_m2": 0.77, "work_function_eV": 6.83, "tensile_surface_stress_averaged_over_directions_N_per_m": 1.9, "outer_atoms_move_out_from_slab_middle_A": {"O": 0.02}, "moment_within_spheres_of_topmost_atoms_μB": {"Ni": 1.35}, "their_moment_within_spheres_in_the_crystal_μB": {"Ni": 1.47}}, "structure": {"cell": {"a": 6.186, "b": 6.419, "c": 3.067}, "sites": [["Ni", "2a", 0, 0, 0], ["Ir", "2c", 0.5, 0, 0.5], ["O", "4h", 0.2004, 0, 0.5], ["O", "4i", 0, 0.3074, 0]], "relaxed_in": "r²SCAN", "starting_structure": "a calculated one, made by putting other elements into a structure from the Materials Project or the Crystallography Open Database and relaxing it with the learned potential PET-OMat", "slab": {"atoms": 24, "thickness_A": 12.8, "surface_cell": {"a": 3.07, "b": 6.19, "gamma": 90.0}}}, "ground_state": {"method": "r²SCAN", "program": "dft", "energy_above_hull_meV_per_atom": 3, "magnetic_order": "antiferromagnetic"}, "notes_on_the_results": {"notes": ["In r²SCAN+U (U = 2.4 eV on Ni) the crystal is a metal. Here it's relaxed and cut without the U, which our slabs keep only for closed shells, or for magnets with a clear gap. The slab's d or f electrons may still have settled in other orbitals than the crystal's, which isn't checked directly.", "The remaining notes are on the crystal's structure and ground state.", "Spin–orbit coupling takes the ground state's density of states at the Fermi level from 0.26 to 0.14 per eV per atom."]}, "run_times": {"this_property": ["The learned potential PET-OMat, first guess at the structure, which DFT may not use (12 atoms): 8 s on 4 vCPUs (Intel Xeon).", "The learned potential PET-OMat, screening and relaxations of candidate slabs, 3 runs (at most 96 atoms): from 72 s (1 face) to 7.2 min (13 faces) on 16 vCPUs (AMD EPYC), summing to 12 min.", "r²SCAN relaxation in a fixed cell (24 atoms, 72 k-points, spin-polarised, cell with vacuum, 4 steps): 89 s on 4 vCPUs (AMD EPYC 9R45).", "r²SCAN single point, 2 runs (spin-polarised): 66 s (12 atoms, 1,782 k-points) and 3.0 min (24 atoms, 162 k-points, cell with vacuum) on 4 vCPUs (Intel Xeon 6975P-C).", "r²SCAN single point (12 atoms, 1,782 k-points, spin-polarised): 3 s on one H100 GPU.", "r²SCAN relaxation in a fixed cell, 3 runs (spin-polarised, cell with vacuum): from 51 s (24 atoms, 72 k-points, 5 steps) to 5.4 min (72 atoms, 36 k-points, 6 steps) on 16 vCPUs (AMD EPYC), summing to 11 min.", "r²SCAN single point, 5 runs (spin-polarised): from 38 s (12 atoms, 1,890 k-points) to 5.7 min (72 atoms, 81 k-points, cell with vacuum) on 16 vCPUs, summing to 11 min.", "Together these used 9.5 vCPU-hours and 3 s of an H100.", "These runs were for 4 cuts of its faces together."]}}